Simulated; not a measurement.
{"formula": "La3ScMg2", "space_group": "Cmmm", "property": "relaxed structure and formation energy", "method": {"name": "r²SCAN", "program": "dft", "known_error": "On alloys and other crystals with few anions or none in our tests, it missed measured formation enthalpies by 0.05 eV per atom and volumes by 1.5% on average. Its competing phases and elements may have used any of our builds. Put on one zero, their energies agreed within 0.13 meV per atom in nine of ten, but about one magnetic run in fifty ended in another state."}, "notes": ["A learned potential took the relaxation's first steps, and DFT finished it. No distortion of lower symmetry was looked for, except any that an order of spins or orbitals brings, so the crystal may be unstable against one.", "The hull is built from a list of measured and predicted phases of these elements, in the same method. Most of those were relaxed by a learned potential and then loosely by DFT, which in a few left the potential's cell as it was.", "In our tests the cohesive energies of 22 transition metals missed by 0.4 eV per atom on average, and a compound carries its elements' errors in proportion.", "The states at the Fermi level are averaged over about 0.1 eV.", "A label such as La1 counts that element's sites, in the structure's order.", "The formation energy is relative to double hcp La, hcp Sc (ferromagnetic in r²SCAN, unlike the real metal; the moments lower that metal by about 40 meV per Sc atom) and hcp Mg.", "Our list of phases has no other structure of this formula, so none was compared."], "caution": "Some of these results are doubtful; see the notes after them.", "structure": {"cell": {"a": 5.595, "b": 16.847, "c": 8.038}, "sites": [["La", "4k", 0, 0, 0.2444], ["La", "8n", 0, 0.3361, 0.2531], ["Sc", "4i", 0, 0.1798, 0], ["Mg", "2b", 0.5, 0, 0], ["Mg", "2c", 0.5, 0, 0.5], ["Mg", "4j", 0, 0.1671, 0.5]], "relaxed_in": "r²SCAN", "before_relaxation": {"source": "a calculated one from the Alexandria database", "space_group": "Cmmm", "cell": {"a": 5.547, "b": 16.689, "c": 8.077}, "sites": [["La", "4k", 0, 0, 0.2449], ["La", "8n", 0, 0.336, 0.2529], ["Sc", "4i", 0, 0.1786, 0], ["Mg", "2b", 0.5, 0, 0], ["Mg", "2c", 0.5, 0, 0.5], ["Mg", "4j", 0, 0.1665, 0.5]]}}, "values": {"formation_energy_eV_per_atom": -0.038, "energy_above_hull_meV_per_atom": 49, "cohesive_energy_eV_per_atom": 3.25, "band_gap_eV": 0.0, "states_at_fermi_level_per_eV_per_atom": 1.24, "unenhanced_sommerfeld_coefficient_mJ_per_K2_per_mol_of_atoms": 2.91, "density_g_per_cm3": 4.47, "volume_Å3_per_atom": 31.57, "magnetic_order": "ferromagnetic", "kind_of_order_is_decided_in_this_method": false, "net_moment_μB_per_formula_unit": 0.26, "dimensions_of_bonding": 3, "is_polar": false, "nearest_neighbours_Å": {"La–Sc": 3.33, "La–Mg": 3.4}, "neighbours": {"La1": "6 Mg (2 at 3.42, 2 at 3.47 and 2 at 3.49 Å), 2 Sc at 3.61 Å and 5 La at 3.93 Å", "La2": "3 Sc (1 at 3.33 and 2 at 3.47 Å), 5 Mg (1 at 3.40, 3 at 3.43 and 1 at 3.47 Å) and 6 La at 3.93 to 4.07 Å", "Sc": "8 La (2 at 3.33, 4 at 3.47 and 2 at 3.61 Å) and 2 Sc at 3.66 Å", "Mg1": "8 La (4 at 3.42 and 4 at 3.43 Å) [cube]", "Mg2": "8 La (4 at 3.40 and 4 at 3.47 Å)", "Mg3": "8 La (4 at 3.43, 2 at 3.47 and 2 at 3.49 Å)"}, "shortest_distances_of_other_pairs_Å": {"Mg–Mg": 3.95}, "lowest_mixture_of_other_formulas": [{"formula": "LaMg", "space_group": "Pm-3m", "share_of_atoms": 0.556, "formation_energy_eV_per_atom": -0.125, "structure_is_from": "the Materials Project"}, {"formula": "La4Mg", "space_group": "I4/mmm", "share_of_atoms": 0.278, "formation_energy_eV_per_atom": -0.065, "structure_is_from": "the Materials Project"}, {"formula": "Sc", "share_of_atoms": 0.167}], "energy_above_that_mixture_meV_per_atom": 49}, "notes_on_the_results": {"notes": ["The magnetic order is undecided, since the lowest states are too close to rank with confidence. DFT often gives a metal weak moments that the real one lacks, so this one's may not be real."]}, "run_times": {"relaxation_and_ground_state": ["The learned potential PET-MAD, first guess at the structure, which DFT may not use (12 atoms): 12 s on 4 vCPUs (Intel Xeon).", "r²SCAN single point, 3 runs (12 atoms): from 17 s (120 k-points, light settings) to 42 s (24 k-points, spin-polarised) on 4 vCPUs (AMD EPYC), summing to 86 s.", "r²SCAN single point, 8 runs (12 atoms, spin-polarised): from 15 s to 57 s (both of those: 120 k-points, light settings) on 16 vCPUs (AMD EPYC), summing to 4.2 min.", "r²SCAN relaxation (12 atoms, 120 k-points, spin-polarised, 5 steps): 36 s on 16 vCPUs (AMD EPYC).", "r²SCAN single point with band energies (12 atoms, 216 k-points, bands at 118 k-points, spin-polarised): 44 s on 16 vCPUs (AMD EPYC).", "Together these used 96 vCPU-minutes."]}}